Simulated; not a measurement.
{"formula": "Sr3In2Ga4", "space_group": "C2/m", "property": "orbital make-up of the electronic states", "method": {"name": "r²SCAN, with Löwdin's projections of the states", "program": "our DFT code", "known_error": "In our tests on 61 crystals, our DFT code and VASP agreed within 0.05 eV on a centre and 1 point on a share nine times in ten, but another choice of orbitals often changes a share by 10 to 60% of itself, and typically moves a centre by 0.1 eV, or by 0.3 for an early metal's d and 0.7 for a metal's p."}, "notes": ["Our DFT code projects the states on free atoms' orbitals, made orthogonal by Löwdin's method, and our own script averages over energy, so counts and shares are approximate.", "A shell's centre is the mean energy of the middle 80% of its filled states, over all its element's atoms, and its marks are the means around their 10% and 90% points. Its count includes its share of the bonds, so a formally empty shell has one too.", "Energies are from the Fermi level, and states are counted down to −17 eV. A shell may have gaps between its marks, so its centre is a mean and needn't be a level. Weight in a distant band can pull a mark far out, and the centre too.", "Densities of states are of both spins, and are converged to about 5%, except beside narrow peaks and in dips. Those at the Fermi level are averaged over about 0.1 eV, so beside a steep edge they take in its tail.", "The rest of the states lies in shells that aren't named, such as most elements' outer s, or in no orbital, as between the atoms. Most metals' empty p shells aren't projected on, so their neighbours' counts and shares take in part of that weight.", "The empty d shell of Sr is projected on for the shares, and not for the counts.", "The d shell of Sr is wide enough to take in part of the neighbours' states, so its weight at the Fermi level can be too high.", "These states are calculated without spin–orbit coupling, which would split In 5p."], "values": {"filled_shells": {"In 5s": {"electrons_per_atom": 1.1, "centre_eV": -5.82, "lower_mark_eV": -8.2, "upper_mark_eV": -2.5}, "In 5p": {"electrons_per_atom": 2.5, "centre_eV": -2.04, "lower_mark_eV": -6.4, "upper_mark_eV": -0.3}, "Ga 4s": {"electrons_per_atom": 1.1, "centre_eV": -6.47, "lower_mark_eV": -8.4, "upper_mark_eV": -2.9}, "Ga 4p": {"electrons_per_atom": 2.6, "centre_eV": -2.1, "lower_mark_eV": -6.2, "upper_mark_eV": -0.4}}, "states_at_the_fermi_level_per_eV_per_atom": 0.42, "mean_states_per_eV_per_atom_in_ranges_from_the_fermi_level": {"−1.5 to 0 eV": 0.61, "−0.3 to 0 eV": 0.51, "0 to 0.3 eV": 0.37, "0 to 1.5 eV": 0.34}, "shares_at_the_fermi_level_percent": {"Ga 4p": 36, "Sr 4d": 34, "In 5p": 25, "Ga 4s": 1, "the rest": 3}, "states_at_the_fermi_level_per_eV_per_atom_of_its_element": {"Sr 4d": 0.43, "In 5s": 0.008, "In 5p": 0.48, "Ga 4s": 0.008, "Ga 4p": 0.34}}, "structure": {"cell": {"a": 12.423, "b": 4.468, "c": 9.175, "beta": 97.14}, "sites": [["Sr", "2a", 0, 0, 0], ["Sr", "4i", 0.3348, 0, 0.3302], ["In", "4i", 0.387, 0, 0.723], ["Ga", "4i", 0.0536, 0, 0.397], ["Ga", "4i", 0.2755, 0, 0.9523]], "relaxed_in": "r²SCAN", "starting_structure": "a calculated one from the Alexandria database"}, "ground_state": {"method": "r²SCAN", "program": "our DFT code", "energy_above_hull_meV_per_atom": 51, "magnetic_order": "none"}, "notes_on_the_results": {"notes": ["Within 1.5 eV of the Fermi level the density of states, per eV and atom and averaged over about 0.1 eV, is highest (0.71) at −1.00 eV. It stays above half of that from −2.43 to +0.18 eV, which reaches beyond those 1.5 eV. Within 1.5 eV of the Fermi level it is lowest (0.28) at +0.50 eV."]}, "run_times": {"this_property": ["Our DFT code, r²SCAN single point with density of states, 2 runs (9 atoms, 324 k-points, 2,048-point k-mesh for the density of states): 53 to 57 s each on 16 vCPUs (AMD EPYC).", "Of these, the runs added for the analysis of the shells (methods run: r²SCAN) used 14 vCPU-minutes.", "Of these, the runs added for the analysis of the Fermi level (methods run: r²SCAN) used 15 vCPU-minutes.", "A calculation may also rest on runs that weren't added for it."]}}